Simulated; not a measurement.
{"formula": "FeSi", "space_group": "P2_13", "property": "the elastic constants, and the bulk, shear and Young's moduli", "method": {"name": "small strains, starting from the crystal as relaxed in vdW-DF-cx", "program": "VASP 6.6.1", "run_in": "vdW-DF-cx", "as_run": ["VASP strained the relaxed crystal, in vdW-DF-cx."], "in_general": "The cell is strained slightly along each independent direction, its atoms are relaxed, and the elastic constants are read from the stresses, in the ground state's own method and magnetic order. The moduli are Hill's means for a dense polycrystal at 0 K. They say how a perfect crystal gives at first, and nothing of when it yields or breaks. Our DFT code, VASP or ABINIT gives the forces and stresses, and our own scripts fit the constants to them. Outside our DFT code they also relax the atoms, and they correct VASP's stress for its cutoff."}, "notes": ["VASP strained the relaxed crystal, in vdW-DF-cx."], "structure": {"cell": {"a": 4.418}, "sites": [["Fe", "4a", 0.1134, 0.1134, 0.1134], ["Si", "4a", 0.4092, 0.4092, 0.4092]], "relaxed_in": "vdW-DF-cx", "starting_structure": "a calculated one from the Materials Project"}, "values": {"bulk_modulus_in_GPa": 231, "shear_modulus_in_GPa": 150, "Young's_modulus_in_GPa": 369}, "notes_on_the_results": {"notes": ["Elastic constants in GPa (atoms relaxed under strains of about 1%): C₁₁ = 408, C₁₂ = 142, C₄₄ = 162.", "A polycrystal, by Hill's mean: bulk modulus 231 GPa, shear modulus 150 GPa, Young's modulus 369 GPa, Poisson's ratio 0.23."]}, "run_times": {"this_calculation": ["The learned potential PET-OMat, finite-difference Hessian to precondition DFT's relaxation, 2 runs (8 atoms): 10 to 11 s each on 4 vCPUs (Intel Xeon).", "VASP, vdW-DF-cx relaxation in a fixed cell for the elastic constants, 2 runs (8 atoms, 15×15×15 k-mesh, 3 steps): 27 to 28 min each on 16 vCPUs (Intel Xeon).", "Together these used 15 vCPU-hours."]}}